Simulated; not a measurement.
{"formula": "GeSi", "space_group": "F-43m", "property": "a dopant's or impurity's charge states, levels and formation energy", "of": {"defect": "interstitial As"}, "series": ["Guests between the atoms in GeSi (F-43m)", "As between the atoms in different crystals"], "results": {"r²SCAN": {"method": {"name": "r²SCAN supercell at one k-point, searched from several starting structures in PBEsol, corrected for its size, and set against HSE06's band edges, with the energies of the states that are stable or nearly so from a larger supercell of 128 atoms at four k-points", "program": "VASP 6.6.1 for the supercells and the alignment of the band edges, and our DFT code for the host's permittivities, gap in HSE06 and competing phases, with our own scripts for the search, the relaxations and the size correction", "known_error": "As it's run here, against 10 measured levels of interstitials (all in Si or Ge), this method was 0.08 eV off on average, or 7% of the gap (18% at worst), where guessing mid-gap is 27% off. Any that it didn't find in the gap (2) count as at its edge. That passed our mark. The tests of the method as it's run here weren't blind: the calculation, and our rules for which values count, were refined after results on those cases had been seen, though nothing was fitted to them. Formation energies were checked only for 8 interstitial 3d metals in Si, and were 0.43 eV (16%) from measured ones on average, and mostly too low.", "formation_energies": "They are VASP's, all lowered by 0.03 eV, which is our DFT code's difference from it on single points at a charge of 0, each with its own elements. That is because VASP's PAW files here are lighter."}, "values": {"host_band_gap_in_HSE06_eV": 1.09, "stable_charges": [1, 0, -1], "transition_levels": [{"charges": "+1/0", "above_valence_band_eV": 0.46, "below_conduction_band_eV": 0.63}, {"charges": "0/-1", "above_valence_band_eV": 0.74, "below_conduction_band_eV": 0.35}], "formation_energy_with_fermi_level_at_valence_band_top_eV": {"+1": 3.78, "0": 4.25, "-1": 4.98, "-2": 6.71, "-3": 7.94}, "formation_energy_with_fermi_level_in_mid_gap_eV": 4.25, "growth_for_these_energies": {"favours_the_defect": "most", "chemical_potentials_from_elements_at_0_K_eV": {"As": -0.24}, "in_equilibrium_with": ["the phases into which the crystal would decompose, in its place", "elemental Si", "solid SiAs (structure by analogy)"]}, "unpaired_electrons": {"+1": 0, "0": 1, "-1": 0}, "capture_of_a_carrier": {"check_of_the_relaxation_energy": {"method": "r²SCAN in VASP, on its own structures, corrected for each cell's size", "in_the_first_supercell_at_one_k_point_eV": 0.23, "in_128_atoms_with_four_k_points_eV": 0.27, "note": "With those four the defect's level is a partly filled band, which can hide a real Jahn–Teller distortion, so that cell's value may itself be too low."}, "charge_before": 1, "captures": "electron", "zero_phonon_line_eV": 0.63, "relaxation_energy_eV": 0.23, "mean_phonon_energy_meV": 21, "huang_rhys_factor": 11.0, "classical_barrier_to_nonradiative_capture_eV": 0.17, "emission_peak_if_radiative_eV": 0.4, "emission_width_at_300_K_eV": 0.26}}, "bader_charges": {"method": "Bader's partition of r²SCAN's density in our DFT code, on VASP's structures and spins, in units of e. They are usually much smaller than formal charges.", "by_the_cell's_charge": {"+1": {"guest": -0.44, "nearest_neighbours": [{"element": "Ge", "count": 3, "mean_charge": -0.32, "in_the_perfect_crystal": -0.34}, {"element": "Si", "count": 2, "mean_charge": 0.32, "in_the_perfect_crystal": 0.34}]}, "0": {"guest": -0.51, "nearest_neighbours": [{"element": "Ge", "count": 3, "mean_charge": -0.29, "in_the_perfect_crystal": -0.34}, {"element": "Si", "count": 2, "mean_charge": 0.29, "in_the_perfect_crystal": 0.34}]}, "−1": {"guest": -0.95, "nearest_neighbours": [{"element": "Ge", "count": 1, "mean_charge": -0.39, "in_the_perfect_crystal": -0.34}, {"element": "Si", "count": 3, "mean_charge": 0.56, "in_the_perfect_crystal": 0.34}]}}}, "second_code": {"method": "Our DFT code repeated the stable states in r²SCAN as single points on VASP's structures and spins, with its own PAW files and its own energies of the elements. It then searched each for a lower electronic state, with the spin free and the atoms held. The structures, the band edges, any change in a larger supercell and any hydrogen-like estimate are taken from the first calculation, so those aren't checked.", "levels_above_valence_band": {"(+1/0)": {"VASP_eV": 0.46, "dft_eV": 0.46, "difference_as_percent_of_the_gap": -0.1}, "(0/−1)": {"VASP_eV": 0.74, "dft_eV": 0.74, "difference_as_percent_of_the_gap": -0.3}}, "formation_energy_from_the_elements_in_mid_gap": {"VASP_eV": 4.03, "dft_eV": 4.0, "difference_as_percent": -0.7}, "search_by_charge": {"+1": "It found no state more than 0.05 eV lower.", "0": "It found no state more than 0.05 eV lower.", "−1": "It found no state more than 0.05 eV lower."}}, "g0w0": {"method": "Our DFT code ran G₀W₀ from r²SCAN, without spin–orbit coupling, on the host's own cell, with a k-mesh of 4×4×4, and on the defect's closed shells, with the supercell's 54 sites and one k-point. A closed shell's quasiparticle gives the level with the atoms held, and our own code corrects that for the cell's size, taking its charge as a point. VASP's energy of the relaxation that follows is added where an electron leaves, and subtracted where one arrives. A level that takes several electrons at once is the mean of its steps. These levels weren't converged in the cell's size or checked against measurements, and a d or f level can depend strongly on the functional from which G₀W₀ starts.", "host's_gap_eV": 1.18, "levels": {"(+1/0)": {"r²SCAN's_level_as_percent_of_HSE06's_gap": 42, "G₀W₀'s_level_above_its_valence_band_eV": 0.53, "as_percent_of_its_gap": 45, "steps": [{"from_charge": 1, "to_charge": 0, "G₀W₀'s_level_with_the_atoms_held_eV": 0.76, "r²SCAN's_relaxation_energy_eV": 0.23}]}, "(0/−1)": {"r²SCAN's_level_as_percent_of_HSE06's_gap": 68, "G₀W₀'s_level_above_its_valence_band_eV": 0.83, "as_percent_of_its_gap": 71, "steps": [{"from_charge": -1, "to_charge": 0, "G₀W₀'s_level_with_the_atoms_held_eV": 0.72, "r²SCAN's_relaxation_energy_eV": 0.1, "doubt": "Relaxed from its copy nearest the initial structure, the final state lies 0.13 eV higher in this supercell, so the relaxation energy is unsure by at least that difference.", "change_in_a_larger_supercell_eV": 0.02}]}}}}, "HSE06": {"method": {"name": "HSE06 supercell at one k-point, with the atoms relaxed from where r²SCAN left them after a search in PBEsol, and corrected for its size, with r²SCAN's changes of energy in a larger supercell of 128 atoms at four k-points", "program": "Our DFT code, after the semilocal runs in VASP 6.6.1, with our own scripts for the search, the relaxations and the size correction", "known_error": "As it's run here, against 9 measured levels of interstitials (all in Si or Ge), this method was 0.13 eV off on average, or 12% of the gap (28% at worst), where guessing mid-gap is 26% off. Any that it didn't find in the gap (2) count as at its edge. That missed our pass mark, since it lacked over a fifth of the levels. It gave no value for 1 more. The tests of the method as it's run here weren't blind: the calculation, and our rules for which values count, were refined after results on those cases had been seen, though nothing was fitted to them."}, "values": {"host_band_gap_eV": 1.09, "stable_charges": [1, 0, -1], "transition_levels": [{"charges": "+1/0", "above_valence_band_eV": 0.51, "below_conduction_band_eV": 0.58}, {"charges": "0/-1", "above_valence_band_eV": 0.77, "below_conduction_band_eV": 0.32}], "capture_of_a_carrier": {"check_of_the_relaxation_energy": {"method": "r²SCAN in VASP, on its own structures, corrected for each cell's size", "in_the_first_supercell_at_one_k_point_eV": 0.23, "in_128_atoms_with_four_k_points_eV": 0.27, "note": "With those four the defect's level is a partly filled band, which can hide a real Jahn–Teller distortion, so that cell's value may itself be too low."}, "charge_before": 1, "captures": "electron", "zero_phonon_line_eV": 0.58, "relaxation_energy_eV": 0.23, "mean_phonon_energy_meV": 22, "huang_rhys_factor": 10.7, "classical_barrier_to_nonradiative_capture_eV": 0.13, "emission_peak_if_radiative_eV": 0.35, "emission_width_at_300_K_eV": 0.27}}, "second_code": {"method": "For a random sample, VASP repeated this study in HSE06 with its own PAW files, from the same structures of r²SCAN's, which it relaxed. It shares the host's gap, the step from the supercell's k-point to the valence-band top, the permittivity and r²SCAN's changes in a larger supercell. It tried only the spins that r²SCAN had, and made no search for a lower state.", "levels_above_valence_band": {"(+1/0)": {"dft_eV": 0.51, "VASP_eV": 0.53, "difference_as_percent_of_the_gap": 1.0}, "(0/−1)": {"dft_eV": 0.77, "VASP_eV": 0.79, "difference_as_percent_of_the_gap": 1.2}}, "formation_energy_from_the_elements_in_mid_gap": {"dft_eV": 3.97, "VASP_eV": 3.95, "difference_as_percent": -0.7}}}, "DD-RSH-CAM": {"method": {"name": "DD-RSH-CAM supercell at one k-point, with the atoms relaxed from where r²SCAN left them after a search in PBEsol, and corrected for its size, with r²SCAN's changes of energy in a larger supercell of 128 atoms at four k-points", "program": "Our DFT code, after the semilocal runs in VASP 6.6.1, with our own scripts for the search, the relaxations and the size correction", "known_error": "As it's run here, against 9 measured levels of interstitials (all in Si or Ge), this method was 0.23 eV off on average, or 20% of the gap (54% at worst), and mostly too high, where guessing mid-gap is 26% off. Any that it didn't find in the gap (2) count as at its edge. That missed our pass mark, since it lacked over a fifth of the levels. It gave no value for 1 more. The tests of the method as it's run here weren't blind: the calculation, and our rules for which values count, were refined after results on those cases had been seen, though nothing was fitted to them."}, "values": {"host_band_gap_eV": 1.01, "stable_charges": [1, 0, -1], "transition_levels": [{"charges": "+1/0", "above_valence_band_eV": 0.49, "below_conduction_band_eV": 0.52}, {"charges": "0/-1", "above_valence_band_eV": 0.73, "below_conduction_band_eV": 0.28}], "capture_of_a_carrier": {"check_of_the_relaxation_energy": {"method": "r²SCAN in VASP, on its own structures, corrected for each cell's size", "in_the_first_supercell_at_one_k_point_eV": 0.23, "in_128_atoms_with_four_k_points_eV": 0.27, "note": "With those four the defect's level is a partly filled band, which can hide a real Jahn–Teller distortion, so that cell's value may itself be too low."}, "charge_before": 1, "captures": "electron", "zero_phonon_line_eV": 0.52, "relaxation_energy_eV": 0.19, "mean_phonon_energy_meV": null, "huang_rhys_factor": null, "classical_barrier_to_nonradiative_capture_eV": 0.14, "emission_peak_if_radiative_eV": 0.33, "emission_width_at_300_K_eV": null}}, "second_code": {"method": "For a random sample, VASP repeated this study in DD-RSH-CAM with its own PAW files, from the same structures of r²SCAN's, which it relaxed. It shares the host's gap, the step from the supercell's k-point to the valence-band top, the permittivity and r²SCAN's changes in a larger supercell. It tried only the spins that r²SCAN had, and made no search for a lower state.", "levels_above_valence_band": {"(+1/0)": {"dft_eV": 0.49, "VASP_eV": 0.48, "difference_as_percent_of_the_gap": -0.5}, "(0/−1)": {"dft_eV": 0.73, "VASP_eV": 0.77, "difference_as_percent_of_the_gap": 3.6}}}}}, "agreement": "The functionals r²SCAN, HSE06 and DD-RSH-CAM agree that this defect can turn positive (a donor level) or negative (an acceptor level), and that it is stable at a charge of +1, 0 and −1. A level counts here however deep it is, and needn't dope the crystal. Of the levels that can be compared, (+1/0) differs most: r²SCAN, HSE06 and DD-RSH-CAM put it 42%, 47% and 49% of the way up their gaps, and differ by 7% of the gap. These results aren't independent: the hybrids start from r²SCAN's structures and spins, or from each other's, and try no other charge, and r²SCAN takes HSE06's band edges.", "formation_energy_from_the_elements_in_mid_gap": {"about": "The guest comes from its element at 0 K, and any atom that it replaces returns to its own, so no compound limits their chemical potentials. The Fermi level is in the middle of HSE06's gap, and each method has its own lowest charge there. The elements have r²SCAN's structures and magnetic orders in each method, but for weak moments and moves worth under 0.05 eV, and any change that r²SCAN found in a larger supercell is added in each. Unless it's noted otherwise, the r²SCAN and rev-vdW-DF2 values are VASP's, shifted by our DFT code's difference from it on single points in r²SCAN. The HSE06 value comes from the same code and supercells as its levels, with no dispersion forces. The rev-vdW-DF2 value comes from single points in VASP on r²SCAN's structures and spins, at each charge within 0.5 eV of the lowest in r²SCAN. HSE06's and rev-vdW-DF2's formation energies haven't been checked against measurements. The charge in mid-gap is 0 in r²SCAN, 0 in HSE06, +1 in rev-vdW-DF2.", "r²SCAN": {"program": "VASP, shifted towards our DFT code", "charge": 0, "energy_eV": 4.0}, "HSE06": {"program": "our DFT code", "charge": 0, "energy_eV": 3.97, "by_charge_with_fermi_level_at_valence_band_top_eV": {"+1": 3.46, "0": 3.97, "−1": 4.75}}, "rev-vdW-DF2": {"program": "VASP, shifted towards our DFT code", "charge": 1, "energy_eV": 3.63}, "agreement": {"on_the_sign": "they agree", "spread_eV": 0.37, "spread_as_percent_of_the_mean_size": 10}}, "explaining_quantities": {"about": "These are for the first supercell, and the charges that came out stable, except those whose energy is only an estimate. Each functional relaxes from the last one's structure, and stops once it's predicted to gain under 8 meV more (16 in r²SCAN, after its first step), so distances may be a few hundredths of an Å off its own minimum, or still the last one's. One k-point can split bonds that should be equal, by as much as 6% for a soft centre in a narrow gap, and so a splitting of that size doesn't show a real distortion. A guest's move off its site may be false too. Orbitals are Kohn–Sham ones at the supercell's one k-point, which misses the band edges, and count from that functional's own valence-band top with no correction for the cell's charge, so they aren't transition levels. The nearest atoms needn't all be bonded.", "host_band_edges_on_r²SCAN's_structure_with_the_mean_potentials_aligned": {"r²SCAN": {"valence_band_top_eV": 0.0, "conduction_band_bottom_eV": 0.78}, "HSE06": {"valence_band_top_eV": -0.21, "conduction_band_bottom_eV": 0.89}}, "host_static_permittivity_in_r²SCAN_principal_values": [13.0, 13.0, 13.0], "r²SCAN": {"moments_and_shares": "within VASP's atomic spheres", "by_charge": {"+1": {"nearest_atoms_Å": {"Ge": [2.42, 2.59, 2.61], "Si": [2.44, 2.9]}, "largest_move_of_a_host_atom_Å": 1.57, "the_cell's_moment_μB": 0, "highest_filled_orbital": {"eV": -0.22, "percent_on_the_guest": 2}, "lowest_empty_orbital": {"eV": 0.59, "percent_on_the_guest": 21}}, "0": {"nearest_atoms_Å": {"Ge": [2.33, 2.73, 2.73], "Si": [2.43, 2.76]}, "largest_move_of_a_host_atom_Å": 1.21, "the_cell's_moment_μB": 1, "moment_on_the_guest_μB": 0.23, "highest_filled_orbital": {"eV": 0.21, "percent_on_the_guest": 34}, "lowest_empty_orbital": {"eV": 0.77, "percent_on_the_guest": 33}}, "-1": {"nearest_atoms_Å": {"Si": [2.21, 2.58, 2.6], "Ge": [2.58, 2.72]}, "largest_move_of_a_host_atom_Å": 1.29, "the_cell's_moment_μB": 0, "highest_filled_orbital": {"eV": 0.33, "percent_on_the_guest": 27}, "lowest_empty_orbital": {"eV": 1.28, "percent_on_the_guest": 1}}}}, "HSE06": {"moments_and_shares": "Hirshfeld's and Voronoi's, in our DFT code", "by_charge": {"+1": {"nearest_atoms_Å": {"Ge": [2.42, 2.59, 2.61], "Si": [2.43, 2.91]}, "largest_move_of_a_host_atom_Å": 1.55, "the_cell's_moment_μB": 0, "highest_filled_orbital": {"eV": -0.26, "percent_on_the_guest": 2}, "lowest_empty_orbital": {"eV": 1.0, "percent_on_the_guest": 15}}, "0": {"nearest_atoms_Å": {"Ge": [2.33, 2.74, 2.74], "Si": [2.42, 2.76]}, "largest_move_of_a_host_atom_Å": 1.19, "the_cell's_moment_μB": 1, "moment_on_the_guest_μB": 0.35, "highest_filled_orbital": {"eV": 0.23, "percent_on_the_guest": 30}, "lowest_empty_orbital": {"eV": 1.11, "percent_on_the_guest": 27}}, "-1": {"nearest_atoms_Å": {"Si": [2.21, 2.59, 2.61], "Ge": [2.56, 2.72]}, "largest_move_of_a_host_atom_Å": 1.27, "the_cell's_moment_μB": 0, "highest_filled_orbital": {"eV": 0.37, "percent_on_the_guest": 23}, "lowest_empty_orbital": {"eV": 1.62, "percent_on_the_guest": 1}}}}, "DD-RSH-CAM": {"moments_and_shares": "Hirshfeld's and Voronoi's, in our DFT code", "by_charge": {"+1": {"nearest_atoms_Å": {"Ge": [2.43, 2.59, 2.61], "Si": [2.44, 2.91]}, "largest_move_of_a_host_atom_Å": 1.56, "the_cell's_moment_μB": 0, "highest_filled_orbital": {"eV": -0.25, "percent_on_the_guest": 2}, "lowest_empty_orbital": {"eV": 0.93, "percent_on_the_guest": 15}}, "0": {"nearest_atoms_Å": {"Ge": [2.34, 2.73, 2.73], "Si": [2.43, 2.75]}, "largest_move_of_a_host_atom_Å": 1.2, "the_cell's_moment_μB": 1, "moment_on_the_guest_μB": 0.34, "highest_filled_orbital": {"eV": 0.21, "percent_on_the_guest": 28}, "lowest_empty_orbital": {"eV": 1.02, "percent_on_the_guest": 26}}, "-1": {"nearest_atoms_Å": {"Si": [2.22, 2.59, 2.61], "Ge": [2.57, 2.72]}, "largest_move_of_a_host_atom_Å": 1.28, "the_cell's_moment_μB": 0, "highest_filled_orbital": {"eV": 0.33, "percent_on_the_guest": 23}, "lowest_empty_orbital": {"eV": 1.52, "percent_on_the_guest": 1}}}}}, "structure": {"host": {"relaxed_in": "r²SCAN", "relaxed_by": "our DFT code", "cell": {"a": 5.547}, "sites": [["Ge", "4a", 0, 0, 0], ["Si", "4c", 0.25, 0.25, 0.25]], "starting_structure": "a calculated one from the Materials Project"}, "defect_in_r²SCAN": {"supercell_vectors_Å": [[-8.32, 0.0, 8.32], [0.0, 8.32, 8.32], [-8.32, 8.32, 0.0]], "the_16_nearest_atoms_from_the_guest_by_charge_Å": {"+1": [["Ge", -0.72, 2.19, 0.72], ["Si", 1.73, -0.2, -1.71], ["Ge", 2.29, -0.88, 0.82], ["Ge", -0.8, -0.91, -2.31], ["Si", -2.0, 0.62, 2.0], ["Si", -2.06, -2.23, -0.76], ["Si", 0.75, -2.24, 2.07], ["Ge", -3.38, -0.77, 0.6], ["Ge", -0.61, -0.77, 3.38], ["Ge", -0.6, -3.58, 0.6], ["Ge", 2.24, 2.06, -2.21], ["Si", 0.82, 3.43, 2.03], ["Si", -2.05, 3.44, -0.82], ["Si", -2.04, 0.67, -3.57], ["Si", 3.58, 0.68, 2.05], ["Si", 3.52, -2.11, -0.86]], "0": [["Ge", -0.62, 2.16, 0.63], ["Si", 1.72, 0.0, -1.72], ["Ge", -0.46, -0.96, -2.52], ["Ge", 2.52, -0.95, 0.46], ["Si", -1.9, 0.58, 1.91], ["Si", -1.8, -2.2, -0.96], ["Si", 0.96, -2.2, 1.81], ["Ge", -3.2, -0.82, 0.44], ["Ge", -0.43, -0.82, 3.21], ["Ge", -0.41, -3.61, 0.41], ["Si", -1.83, 3.34, -1.0], ["Si", 1.01, 3.35, 1.84], ["Ge", 2.37, 2.12, -2.35], ["Si", -1.8, 0.57, -3.77], ["Si", 3.77, 0.57, 1.81], ["Ge", -3.19, 1.91, -2.35]], "-1": [["Si", 0.54, -2.08, -0.54], ["Ge", -1.82, 0.04, 1.82], ["Si", 0.38, 0.91, 2.39], ["Si", -2.41, 0.91, -0.36], ["Ge", 1.87, -0.57, -1.88], ["Ge", 1.79, 2.27, 1.0], ["Ge", -1.02, 2.27, -1.78], ["Si", 0.4, 0.86, -3.14], ["Si", 3.14, 0.86, -0.42], ["Si", 0.39, 3.67, -0.4], ["Ge", 1.77, -3.32, 1.03], ["Ge", -1.04, -3.32, -1.78], ["Si", -2.42, -2.09, 2.4], ["Ge", 1.76, -0.52, 3.75], ["Ge", -3.75, -0.51, -1.76], ["Si", 3.16, -1.9, 2.38]]}}}, "notes": {"on all the methods": ["Charges from +1 to −3 were calculated, in a supercell of 54 atoms whose images lie 11.8 Å apart. There, at one mean-value k-point, away from Γ, VASP relaxed 70 defect structures with PBEsol, and then, with r²SCAN, the best at each charge that the defect held. A relaxation stops, often at its first step in the second functional, once it is predicted to gain under 4 meV more in the first or 8 meV in the second (16 after its first step), and that gain is counted. One that runs out of steps may have up to 50 meV left. The size correction (after Kumagai and Oba) uses a static permittivity of 13.0. Of the structures in PBEsol, 36 began from random places, at charges of +1, 0 and −1. Where PBEsol left other forms near the best there, the lowest few were relaxed in r²SCAN too. Last, six in PBEsol began from the best structure of a nearby charge. That stage found no clearly lower state that is counted. Since the first supercell's size can decide between close structures, two more of them, at charges of 0 and −1, were relaxed in r²SCAN in a larger one too. No clearly lower state came of that.", "Only its likeliest places and some random ones were calculated, so a lower one may have been missed.", "A guest that takes a host atom's site, and leaves that atom between the others, can count as this defect too, but the search often misses such forms. The values aren't compared with those of the two as separate defects, which may cost less.", "Only the nearest neighbours are listed, so longer bonds may be left out.", "Every value leaves out spin–orbit coupling, which in r²SCAN narrows the host's gap by 0.06 eV (7%).", "The host was relaxed with its symmetry kept. On a coarser k-mesh that both codes took, VASP's gap with the supercell's PAW files differs from our DFT code's in HSE06 by +0.009 eV (+0.9%), and in DD-RSH-CAM by +0.058 eV (+5.8%). The conduction-band bottom is set by our DFT code's gap, so depths below it from VASP's cells would change by as much against VASP's own.", "DD-RSH-CAM's share of exact exchange comes from the electronic permittivity in r²SCAN, and wasn't made self-consistent. Fitted to the screening in the random-phase approximation on r²SCAN's bands, its inverse range is 1.22 Å⁻¹.", "The search can still miss a lower structure. In 91 settled defects of a random sample, twelve further random starting structures at each charge that they held lowered the least energy at some Fermi level by over 0.1 eV in 11, in r²SCAN's first supercell. The median of those falls was 0.4 eV (17% of the gap), and the largest 1.9 eV. Counting unstable charges too, 27 of 424 states fell by over 0.1 eV. This record's values include no such further random structures.", "To scale any error here, 0.1 eV is 9.1% of this crystal's gap in HSE06. The tests and other runs of ours that the methods' notes cite mostly used earlier builds of the programs."], "on r²SCAN": ["Aligned by the mean electrostatic potential, HSE06's valence-band top lies 0.21 eV below r²SCAN's, and its conduction-band bottom 0.11 eV above r²SCAN's, whose gap is 0.78 eV with the supercell's settings. Unless it is said below, a deep level stays put while those edges move, so its depth changes by that edge's shift.", "With r²SCAN, VASP also relaxed the states that are stable or nearly so in a larger supercell, of 128 atoms whose images lie 15.7 Å apart, and corrected them likewise. That changed their energies by +0.24 eV at +1, +0.25 eV at 0, +0.41 eV at 0 with the hole trapped and +0.26 eV at −1. In that cell they and the perfect crystal were last relaxed with four k-points in place of one, which by itself changed their energies by up to 0.25 eV, except that a state with a trapped or a widely spread carrier kept one, and takes that change from a state without it. The results include those changes, while the structures and the relaxation that follows a capture are the first cell's. Any other charge takes the change of the nearest one that was repeated without a trapped carrier. Counting from the valence-band top, the first cell alone gave (+1/0) at 0.46 eV; (0/−1) at 0.72 eV. A still larger cell might move the formation energy by up to as much again, either way.", "At a charge of −1, it has 3 Si at 2.21 to 2.60 Å and 1 Ge at 2.58 Å, and one Ge atom has moved 1.3 Å away from it, and two Ge have formed a bond of 2.77 Å. At a charge of 0, with one unpaired electron and 47% of the atoms' spin on one As, it has 3 Ge at 2.33 to 2.73 Å and 2 Si at 2.43 to 2.76 Å, and one Si atom has moved 1.2 Å away from it. At a charge of +1, it has 3 Ge at 2.42 to 2.61 Å and 2 Si at 2.44 to 2.90 Å, and one Si atom has moved 1.6 Å away from it.", "At a charge of −3 it or the atoms near it can rearrange, but the best such structure that was found misses being stable by 0.77 eV where it comes nearest: it has 3 Si at 2.26 to 2.62 Å and 1 Ge at 2.44 Å, and one Ge atom has moved 1.4 Å away from it, and two Ge have formed a bond of 2.52 Å.", "These energies put the crystal 14 meV per atom above its competing phases of other formulas, which is within the functional's error, so it is taken as level with them, which narrows the chemical potentials' range or fixes them. From its element at 0 K, whatever else that would form, it costs 0.24 eV less.", "At a charge of +1 the defect can capture an electron from the conduction-band bottom, which frees 0.63 eV. The atoms then move, by 5.2 amu^½ Å in mass-weighted distance, and give 0.23 eV to phonons, so the emission peaks at 0.40 eV. By the forces that set off that motion, the phonons' mean energy is 21 meV, and so the Huang–Rhys factor is 11. That makes the band 0.16 eV wide at half its height in the cold, and 0.26 eV at 300 K. The two states' parabolas cross 0.17 eV up, which is the classical barrier to capture without light. Any error in HSE06's gap passes into these energies. Stiff modes rule the phonons' mean energy, so the Huang–Rhys factor is a lower bound. In our tests of an earlier version of this method in GaN, emission peaks were 0.15 to 0.9 eV too low, or 4 to 26% of its gap.", "The chemical potentials rest on energies at 0 K in r²SCAN, by our DFT code, of the elements, the host and any competing phases, each relaxed within its symmetry and searched for lower magnetic states in small cells. Those phases were picked from lists of known and predicted crystals by earlier calculations and learned potentials' estimates, so one may have been missed. Unmeasured cells that seem to be only the host with a little of the guest weren't counted.", "The potentials depend on a compound of which our lists have no measured structure. If it isn't really so stable, the defect would usually cost less."], "on HSE06": ["Our DFT code then relaxed the perfect cell and six of the defect's structures in HSE06, on the same lattice. The perfect cell's atoms hardly moved. The valence-band top is the perfect cell's highest level, moved by HSE06's step from its k-point to the true top, and the gap of 1.1 eV is HSE06's by our DFT code.", "At each structure's end our DFT code searched for a lower electronic state, with the net spin free. The atoms were held in that search, so it can miss a state that is lower only once they have moved. For the states that count it found none more than 0.03 eV lower.", "With r²SCAN, VASP also relaxed the states that are stable or nearly so in a larger supercell, of 128 atoms whose images lie 15.7 Å apart, and corrected them likewise. That changed their energies by +0.24 eV at +1, +0.25 eV at 0 and +0.26 eV at −1. In that cell they and the perfect crystal were last relaxed with four k-points in place of one, which by itself changed their energies by up to 0.25 eV, except that a state with a trapped or a widely spread carrier kept one, and takes that change from a state without it. HSE06 wasn't run in that cell, and its energies at those charges are given the same changes. Any other charge takes the change of the nearest one that was repeated without a trapped carrier. Where its own hole is spread and not trapped, that state takes the change of the one without it.", "As the Fermi level rises through the gap, the defect's charge goes from +1 to 0, then −1. (+1/0) lies 0.51 eV above the valence-band top and 0.58 eV below the conduction-band bottom. (0/−1) lies 0.77 eV above the valence-band top and 0.32 eV below the conduction-band bottom.", "Counting from the valence-band top, the study from r²SCAN's energies, in the same gap, has (+1/0) at 0.46 eV; (0/−1) at 0.74 eV.", "At a charge of −1, it has 3 Si at 2.21 to 2.61 Å and 1 Ge at 2.56 Å, and one Ge atom has moved 1.3 Å away from it, and two Ge have formed a bond of 2.79 Å. At a charge of 0, with one unpaired electron and 35% of the atoms' spin on one As, it has 3 Ge at 2.33 to 2.74 Å and 2 Si at 2.42 to 2.76 Å, and one Si atom has moved 1.2 Å away from it. At a charge of +1, it has 3 Ge at 2.42 to 2.61 Å and 2 Si at 2.43 to 2.91 Å, and one Si atom has moved 1.6 Å away from it.", "At a charge of −3 it can rearrange, but the best such structure that was found misses being stable by 0.73 eV where it comes nearest: it has 3 Si at 2.25 to 2.63 Å and 1 Ge at 2.43 Å, and one Ge atom has moved 1.4 Å away from it, and two Ge have formed a bond of 2.51 Å.", "The defect's own relaxation in HSE06 gained 0.01 eV at +1, 0.01 eV at 0, 0.01 eV at −1, 0.03 eV at −2 and 0.03 eV at −3.", "At a charge of +1 the defect can capture an electron from the conduction-band bottom, which frees 0.58 eV. The atoms then move, by 5.3 amu^½ Å in mass-weighted distance, and give 0.23 eV to phonons, so the emission peaks at 0.35 eV. By the forces that set off that motion, the phonons' mean energy is 22 meV, and so the Huang–Rhys factor is 11. That makes the band 0.17 eV wide at half its height in the cold, and 0.27 eV at 300 K. The two states' parabolas cross 0.13 eV up, which is the classical barrier to capture without light. Any error in HSE06's gap passes into these energies. Stiff modes rule the phonons' mean energy, so the Huang–Rhys factor is a lower bound. This hybrid's light, as it's calculated here, wasn't checked against measurement."], "on DD-RSH-CAM": ["Our DFT code then relaxed the perfect cell and six of the defect's structures in DD-RSH-CAM, on the same lattice. The perfect cell's atoms hardly moved. The valence-band top is the perfect cell's highest level, moved by DD-RSH-CAM's step from its k-point to the true top, and the gap of 1.0 eV is DD-RSH-CAM's by our DFT code. DD-RSH-CAM's share of exact exchange falls from 100% at short range to 8% at long range, which is the inverse of the crystal's electronic permittivity, and is half way between at 0.4 Å.", "At each structure's end our DFT code searched for a lower electronic state, with the net spin free. The atoms were held in that search, so it can miss a state that is lower only once they have moved. For the states that count it found none more than 0.03 eV lower.", "With r²SCAN, VASP also relaxed the states that are stable or nearly so in a larger supercell, of 128 atoms whose images lie 15.7 Å apart, and corrected them likewise. That changed their energies by +0.24 eV at +1, +0.25 eV at 0 and +0.26 eV at −1. In that cell they and the perfect crystal were last relaxed with four k-points in place of one, which by itself changed their energies by up to 0.25 eV, except that a state with a trapped or a widely spread carrier kept one, and takes that change from a state without it. DD-RSH-CAM wasn't run in that cell, and its energies at those charges are given the same changes. Any other charge takes the change of the nearest one that was repeated without a trapped carrier. Where its own hole is spread and not trapped, that state takes the change of the one without it.", "As the Fermi level rises through the gap, the defect's charge goes from +1 to 0, then −1. (+1/0) lies 0.49 eV above the valence-band top and 0.52 eV below the conduction-band bottom. (0/−1) lies 0.73 eV above the valence-band top and 0.28 eV below the conduction-band bottom.", "Counting from the valence-band top, the study from r²SCAN's energies, in HSE06's gap of 1.1 eV, has (+1/0) at 0.46 eV; (0/−1) at 0.74 eV. That puts (+1/0) 0.63 eV and (0/−1) 0.35 eV below HSE06's conduction-band bottom.", "At a charge of −1, it has 3 Si at 2.22 to 2.61 Å and 1 Ge at 2.57 Å, and one Ge atom has moved 1.3 Å away from it, and two Ge have formed a bond of 2.79 Å. At a charge of 0, with one unpaired electron and 33% of the atoms' spin on one As, it has 3 Ge at 2.34 to 2.73 Å and 2 Si at 2.43 to 2.75 Å, and one Si atom has moved 1.2 Å away from it. At a charge of +1, it has 3 Ge at 2.43 to 2.61 Å and 2 Si at 2.44 to 2.91 Å, and one Si atom has moved 1.6 Å away from it.", "At a charge of −3 it can rearrange, but the best such structure that was found misses being stable by 0.75 eV where it comes nearest: it has 3 Si at 2.26 to 2.62 Å and 1 Ge at 2.43 Å, and one Ge atom has moved 1.4 Å away from it, and two Ge have formed a bond of 2.51 Å.", "The defect's own relaxation in DD-RSH-CAM gained 0.01 eV at +1, 0.01 eV at 0, 0.01 eV at −1, 0.02 eV at −2 and 0.02 eV at −3.", "At a charge of +1 the defect can capture an electron from the conduction-band bottom, which frees 0.52 eV. The atoms then move, by 5.3 amu^½ Å in mass-weighted distance, and give 0.19 eV to phonons, so the emission peaks at 0.33 eV. The two states' parabolas cross 0.14 eV up, which is the classical barrier to capture without light. Any error in DD-RSH-CAM's gap passes into these energies. With the atoms held, the captured electron's level lies near its band as the supercell's own run has that, which needn't be at the edge from which these energies count. So it may be mixed with that band's states, which would weaken the forces, and the phonons' energy, the Huang–Rhys factor and any emission's width aren't settled. This hybrid's light, as it's calculated here, wasn't checked against measurement."]}, "run_times": ["HSE06 single point, with a search for lower states, in our DFT code (54 atoms): 113 s on 8 vCPUs (AMD EPYC).", "HSE06 relaxation, with a search for lower states, in our DFT code (54 atoms): 66 s on 8 vCPUs (AMD EPYC).", "HSE06 band edges of the host in our DFT code (2 atoms): 5 s on 16 vCPUs (AMD EPYC).", "HSE06 relaxation, with a search for lower states, in our DFT code, 4 runs (55 atoms): 15 to 20 s each on one H200.", "HSE06 relaxation, with a search for lower states, in our DFT code, 2 runs (55 atoms): 15 to 16 s each on one H100.", "DD-RSH-CAM single point, with a search for lower states, in our DFT code (54 atoms): 104 s on 8 vCPUs (AMD EPYC).", "DD-RSH-CAM relaxation, with a search for lower states, in our DFT code (54 atoms): 64 s on 8 vCPUs (AMD EPYC).", "DD-RSH-CAM band edges of the host in our DFT code (2 atoms): 7 s on 16 vCPUs (AMD EPYC).", "DD-RSH-CAM relaxation, with a search for lower states, in our DFT code, 6 runs (55 atoms): 16 to 32 s each on one H200.", "HSE06 single point, with a search for lower states, in our DFT code (55 atoms): 11 s on one H200.", "DD-RSH-CAM single point, with a search for lower states, in our DFT code (55 atoms): 15 s on one H100.", "HSE06 single point of a reference in our DFT code (2 atoms): 28 s on 8 vCPUs (AMD EPYC).", "r²SCAN single point, with a search for lower states, in our DFT code, 4 runs (54 to 55 atoms): 26 to 68 s each on 8 vCPUs (AMD EPYC, Intel Xeon).", "r²SCAN single point of a reference in our DFT code (2 atoms): 5 s on 8 vCPUs (AMD EPYC).", "G₀W₀ of the host in our DFT code (2 atoms): 6 s on 16 vCPUs (AMD EPYC).", "G₀W₀ of a doped supercell in our DFT code, 2 runs (55 atoms): 80 to 88 s each on 16 vCPUs (AMD EPYC)."]}